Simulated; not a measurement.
{"formula": "Mg3SeS2", "space_group": "Immm", "property": "point defect", "of": {"defect": "Li on Mg's site", "site": ["Mg", "2a", 0, 0, 0]}, "method": {"name": "HSE06 supercell at one k-point, with the atoms held where r²SCAN left them after a search in PBEsol, and corrected for its size", "program": "VASP 6.6.1, with our DFT code for the band gap and the permittivities, and pydefect 0.10.1 for the correction", "known_error": "Only two deep acceptors' levels were checked, which were 0.06 and 0.13 eV deeper than measured; it binds localised holes less deeply than our study in r²SCAN, by up to 2 eV in the widest gaps."}, "notes": ["Only the nearest neighbours are listed, so longer bonds may be left out.", "The remaining notes are on the crystal's structure and ground state.", "The gap in r²SCAN is typically 20 to 30% too narrow, by our tests."], "caution": "Some of these results are doubtful; see the notes after them.", "structure": {"cell": {"a": 3.74, "b": 5.302, "c": 11.236}, "sites": [["Mg", "2a", 0, 0, 0], ["Mg", "4i", 0, 0, 0.3254], ["Se", "2d", 0.5, 0, 0.5], ["S", "4j", 0.5, 0, 0.1665]], "relaxed_in": "r²SCAN", "starting_structure": "a calculated one from the Alexandria database"}, "values": {"host_band_gap_eV": 3.22, "stable_charges": [0, -1], "further_charges_may_be_stable": true, "transition_levels": [{"charges": "0/-1", "above_valence_band_eV": null, "below_conduction_band_eV": null}]}, "ground_state": {"method": "r²SCAN", "program": "our DFT code", "energy_above_hull_meV_per_atom": 15, "magnetic_order": "none"}, "notes_on_the_results": {"notes": ["Charges from +1 to −1 were calculated, in a supercell of 54 atoms whose images lie 11.2 Å apart. There, at one mean-value k-point, away from Γ, VASP relaxed ten defect structures with PBEsol, and then, with r²SCAN, the best at each charge that the defect held. A relaxation stops, often at its first step in the second functional, once it is predicted to gain under 4 meV more in the first or 8 meV in the second, and that gain is counted. One that runs out of steps may have up to 50 meV left. The size correction (after Kumagai and Oba) uses a static permittivity of 15.5 to 17.0 by axis. Of two sites it is on the one that is lowest at a charge of −1, by 0.02 eV in PBEsol. Its other charges were started only there, and on another site its levels may differ.", "VASP then ran HSE06 on two of the defect's structures and on the perfect cell, with the atoms held. Those are the states that were stable in r²SCAN or might become so, and the hybrid hasn't tested any other charge. The valence-band top is the perfect cell's highest level, moved by r²SCAN's step from its k-point to the true top, and the gap of 3.2 eV is HSE06's by our DFT code.", "As the Fermi level rises through the gap, the defect's charge goes from 0 to −1. (0/−1) isn't settled: at a charge of 0, the study in r²SCAN, with self-interaction taken out, traps its hole, and the hybrid binds it less than that study does, and by under 0.6 eV if at all, on a structure from that study. It isn't known whether the defect can turn positive.", "Counting from the valence-band top, the study from r²SCAN's energies, in the same gap, has (0/−1) at 0.43 eV. That study's energy at a charge of 0 isn't plain r²SCAN's, whose self-interaction tends to spread a carrier. The trapped hole's energy is taken from its orbital, as calculated in the same structure without that carrier.", "At a charge of −1, it has 2 Se at 2.65 Å and 4 S at 2.70 Å, where Mg had 2 Se at 2.65 Å and 4 S at 2.65 Å.", "With self-interaction taken out, the study in r²SCAN traps a hole 0.43 eV from the valence-band top, at a charge of 0. Methods can differ by half an eV or more on such a carrier, even on one structure.", "These further numbers aren't settled. A state at a charge of 0 isn't counted, since a carrier is bound less than in r²SCAN with its self-interaction taken out. If it is counted, then by HSE06's own states, at 0 and −1, (0/−1) lies 0.13 eV above the valence-band top. The energy of so spread a hole depends on the cell. At its one k-point, the perfect crystal's highest filled level lies 0.16 eV below the valence-band top, and the hole gains up to 0.13 eV by exchange with itself.", "No starting structure put a second hole into the first one's distortion, so a state with two may lie lower than any here, which would deepen its level or add one.", "HSE06 often makes so wide a gap too narrow, by a few tenths of an eV or, in the widest, by over 2 eV, so levels may lie further from one edge or both than is given, and one just inside the true gap may be missed."]}, "run_times": {"this_property": ["Our DFT code, r²SCAN single point (6 atoms, 72 k-points): 7 s on 4 vCPUs (AMD EPYC).", "Our DFT code, HSE06 single point with band energies (6 atoms, 72 k-points, bands at 1 k-point): 22 s on 16 vCPUs (AMD EPYC).", "Our DFT code, r²SCAN single point with band energies (6 atoms, 243 k-points, bands at 4 k-points): 10 s on 4 vCPUs (AMD EPYC).", "Our DFT code, r²SCAN DFPT Γ-point phonons, permittivity and Born charges with their ground state (6 atoms, 135 k-points, further k-points of its own for the field's response): 13 s on 16 vCPUs (AMD EPYC).", "pydefect, finite-size charge corrections, 15 runs: 2 to 3 s each on 4 vCPUs, summing to 34 s.", "Its runs, timed or not, include those on the perfect crystal, and the semilocal search for the defect's structures."]}}